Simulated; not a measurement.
{"formula": "Mg4RhAg3", "space_group": "P4/mmm", "property": "optical response and colour of a metal", "method": {"name": "r²SCAN", "program": "dft", "known_error": "In our tests on 21 metals, its reflectance near 633 nm missed the measured one by 4 percentage points in the median, but by 19 to 28 in copper, TiN and AuAl₂, and in an earlier test by 38 in VN."}, "notes": ["The spectrum is that of independent particles, without local fields or spin–orbit coupling. The free electrons' damping isn't calculated, but taken as 0.1 eV. The transitions between bands are smeared by 0.1 eV, and their lifetimes, which would smooth peaks and dips, are left out.", "A reflectance is a flat surface's at normal incidence, and the colour is that of its mirror reflection in daylight. They and ε are means over polarisations. The film is free-standing and has that mean ε, and the sunlight is AM1.5G. The sphere is far smaller than the wavelength, and a value for a range is a mean over photon energy. The dip is the lowest clear local minimum from 390 to 750 nm, and its place is only rough.", "r²SCAN puts the filled d bands of Ag too high, so any transitions from them begin too low, in a true metal by some tenths of an eV.", "The lowest plasmon is taken as the first energy at which ε₁ rises through zero with an ε₂ under 2, or under 5 if that zero is sharp. The strongest peak of energy loss can lie far higher. Over 8 eV ε₁ often grazes zero, so the plasmon can be many eV wide, and another zero could have counted. Its energy hasn't been tested against measurement."], "values": {"unscreened_plasma_energy_of_free_electrons_eV": 6.3, "least_unscreened_plasma_energy_over_polarisations_eV": 5.51, "polarisation_of_plasmon_and_onset": "across c", "lowest_plasmon_eV": 8.28, "interband_onset_eV": null, "reflectance_percent": {"450 nm": 70, "550 nm": 67, "633 nm": 74, "650 nm": 75}, "permittivity_at_633_nm": {"ε1": -14, "ε2": 12}, "dip_in_reflectance": {"wavelength_nm": 520, "reflectance_percent": 66}, "interband_ε2": {"0.5 eV": 93, "0.75 eV": 60, "1 eV": 36, "1.25 eV": 24, "1.5 eV": 17, "2 eV": 11, "3 eV": 6.4, "5 eV": 3.1}, "plasmonic_quality_−ε1/ε2_at_633_nm": 1.2, "colour_CIELAB": {"L*": 86, "a*": 4, "b*": 0, "C*": 4}, "sunlight_absorbed_by_an_opaque_piece_percent": 23, "daylight_through_a_10_nm_film_percent": 31, "width_of_hyperbolic_range_eV": 0.0, "absorption_of_a_small_sphere_in_water_um2_per_um3": {"400 to 700 nm": 19, "700 to 1350 nm": 2.8}, "mean_interband_ε2_from_800_to_2500_nm": 42}, "structure": {"cell": {"a": 3.218, "c": 13.234}, "sites": [["Mg", "2g", 0, 0, 0.1084], ["Mg", "2g", 0, 0, 0.3701], ["Rh", "1c", 0.5, 0.5, 0], ["Ag", "1d", 0.5, 0.5, 0.5], ["Ag", "2h", 0.5, 0.5, 0.2389]], "relaxed_in": "r²SCAN", "starting_structure": "a calculated one from the Alexandria database"}, "ground_state": {"method": "r²SCAN", "program": "dft", "energy_above_hull_meV_per_atom": 1, "magnetic_order": "none"}, "notes_on_the_results": {"notes": ["The free electrons' plasma energy is 6.30 eV (6.7 across c and 5.5 along c). The plasmon is given for light polarised across c, where the crystal conducts best. With the transitions between bands, the lowest plasmon lies at 8.28 eV, where that polarisation's ε₁ rises through zero and ε₂, with the free electrons' part, is 1.7.", "For light polarised across c, the ε₂ of the transitions between bands is already over 1 at 0.3 eV, the lowest energy that is looked at, so no onset is given. A clear window, in which it stays under 1 just above the plasmon, is looked for only where the plasmon lies under 5 eV.", "At 633 nm, depending on the polarisation, it reflects 71% across c and 78% along c, a contrast of 7 points.", "The absorption of a small sphere of it in water has no strong, clear peak between 0.5 and 5 eV, but rises to 146 μm² per μm³ by 5 eV. The sphere's plasmon needs ε₁ near −3.5 and a small ε₂."]}, "run_times": {"this_property": ["r²SCAN single point with independent-particle optics (8 atoms, 484 k-points, 46 empty bands): 14 min on 4 vCPUs (AMD EPYC)."]}}